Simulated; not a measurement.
{"material": "amorphous Si₀.₆Ga₀.₄O₁.₈ on Si", "family": "amorphous insulators on silicon, germanium and other cubic channels", "design": {"channel": "Si", "host": "Si", "guest": "Ga", "share": 0.4, "nitrogen": 0}, "what": "one periodic stack of amorphous Si₀.₆Ga₀.₄O₁.₈ and Si(001), with two interfaces", "formula": "Ga18O97Si115", "method": "A stack is periodic, with two abrupt interfaces on Si(001), and has no native oxide, interlayer, hydrogen or fixed charge. The insulator has just enough extra anions to take the electrons of the faces' cut bonds. The insulator was melted and quenched between the faces by the learned potential PET-MAD, with every mass set to 25 u, under restraints that keep the channel whole, its back bonds free of anions, the anions apart and the film unpolarised. Then r²SCAN relaxed it for up to about eight steps at one k-point, with the channel's inner planes held, and lined up the two sides by the potentials at their atoms. The insulator's edges are medians over 6 cells of the glass alone, which PET-MAD quenched and r²SCAN relaxed. They are from PBE0 with 1/ε∞ of exact exchange, in one snapshot of PET-MAD's zero-point and 300 K vibrations. The channel's edges are HSE06's at r²SCAN's lattice, with the valence edge raised as spin–orbit coupling raises r²SCAN's. The code is our DFT code, but for the channel's lattice and spin–orbit shift and the glass's ε∞, which are VASP's.", "check_against_measurements": {"summary": "This method failed its check, against internal photoemission from one group on 12 channels and photoemission from seven groups on silicon. Between channels, a change in the insulator's conduction edge over the channel's valence edge was 0.68 eV off (root mean square), where 0.5 was allowed and predicting no change gives 0.70. A change of insulator was 0.69 eV off for electrons, against 0.64, and 0.87 for holes, against 0.92. Without silica, both were about twice as far off as predicting no change. Against internal photoemission, the conduction edges of insulators other than silica lay 0.5 eV too low on silicon, on average, and 0.5 eV too high on germanium. Barriers for holes were 0.7 eV too high on average, and Al₂O₃'s and HfO₂'s on silicon 0.9 to 2.3 eV too high. Nine of the alloy channels weren't compared, SiGe among them. The channel's gap, which the barrier for electrons subtracts, is unchecked, as are the density, the permittivity and the bonds.", "properties": {}}, "caveats": ["The potential feels no long-range field, and it sets where the ions near the interface end up, and so the interface's dipole. Melting eight pairs again in r²SCAN moved their mean barriers by up to 0.7 eV, and the standard errors leave that out.", "A stack has a gap if r²SCAN gives it over 0.3 eV at its one k-point. The others are averaged in, and the mean is unsound if they are the majority.", "By our own rule, a cell is partly crystallised if its cations' strongest Bragg peak is over half a perfect crystal's. Glassy ones have 0.15 to 0.4 of it, and some lie between.", "The hybrid's gaps of these glasses can miss those of real films by about 2 eV either way. Silica's is 9.9 eV against a measured 8.9 (Afanas'ev and Stesmans, 2000)."], "against_photoemission": "This very pair wasn't compared. In the check's Si₀.₆Hf₀.₄O₂ on Si, the insulator's conduction edge over the channel's valence edge is 0.28 eV above one group's measured value, and the barrier for holes is 1.22 eV above one group's measured value. In the check's SiO₂ on Si, the insulator's conduction edge over the channel's valence edge is 0.11 eV below the median of 3 series of measurements (whose values span 0.2 eV), and the barrier for holes is 1.13 eV above the median of 5 series of measurements (whose values span 0.5 eV). This design may miss by another amount.", "this_stack": {"electron_barrier_ev": 1.106, "hole_barrier_ev": 5.09, "r2scan_gap_at_one_k_point_ev": 0.273}, "mean_of_all_stacks": {"electron_barrier_ev": 1.903, "hole_barrier_ev": 4.294, "percent_with_a_gap": 50.0}, "partly_crystallised": false, "strongest_bragg_peak_of_the_cations": 0.194, "mean_atom_of_the_channel_faces": {"bonds_to_insulator_anions": 2.062, "bonds_to_insulator_cations": 0.0, "bonds_along_the_face": 0.0, "share_with_under_four_bonds": 0.062}, "largest_force_left_ev_angstrom": 0.246, "quench_ps": 13.8, "structure_from_learned_potential": {"lattice_angstrom": [[10.88, 0.0, 0.0], [0.0, 10.88, 0.0], [0.0, 0.0, 32.493]], "sites_fractional": [["Si", 0.0276, 0.0277, 0.4375], ["Si", 0.2419, 0.2215, 0.4189], ["Si", 0.9667, 0.4764, 0.4152], ["Si", 0.2604, 0.772, 0.4207], ["Si", 0.4818, 0.9623, 0.422], ["Si", 0.7634, 0.271, 0.4212], ["Si", 0.5179, 0.5259, 0.4193], ["Si", 0.7209, 0.7342, 0.4188], ["Si", 0.1234, 0.3674, 0.3791], ["Si", 0.3822, 0.1146, 0.3782], ["Si", 0.1152, 0.8811, 0.3798], ["Si", 0.3683, 0.6266, 0.3783], ["Si", 0.6232, 0.3774, 0.3778], ["Si", 0.874, 0.1167, 0.3817], ["Si", 0.6167, 0.8678, 0.3745], ["Si", 0.8651, 0.6255, 0.3763], ["Si", 0.9955, 0.2437, 0.3366], ["Si", 0.2478, 0.9971, 0.3361], ["Si", 0.9988, 0.7504, 0.3366], ["Si", 0.2464, 0.4967, 0.3366], ["Si", 0.5, 0.248, 0.3364], ["Si", 0.7485, 0.9989, 0.3366], ["Si", 0.4933, 0.7446, 0.3337], ["Si", 0.7462, 0.4987, 0.3341], ["Si", 0.125, 0.125, 0.293], ["Si", 0.375, 0.375, 0.293], ["Si", 0.125, 0.625, 0.293], ["Si", 0.375, 0.875, 0.293], ["Si", 0.625, 0.125, 0.293], ["Si", 0.875, 0.375, 0.293], ["Si", 0.625, 0.625, 0.293], ["Si", 0.875, 0.875, 0.293], ["Si", 0.0, 0.0, 0.2511], ["Si", 0.25, 0.25, 0.2511], ["Si", 0.0, 0.5, 0.2511], ["Si", 0.25, 0.75, 0.2511], ["Si", 0.5, 0.0, 0.2511], ["Si", 0.75, 0.25, 0.2511], ["Si", 0.5, 0.5, 0.2511], ["Si", 0.75, 0.75, 0.2511], ["Si", 0.125, 0.375, 0.2093], ["Si", 0.375, 0.125, 0.2093], ["Si", 0.125, 0.875, 0.2093], ["Si", 0.375, 0.625, 0.2093], ["Si", 0.625, 0.375, 0.2093], ["Si", 0.875, 0.125, 0.2093], ["Si", 0.625, 0.875, 0.2093], ["Si", 0.875, 0.625, 0.2093], ["Si", 0.0, 0.25, 0.1674], ["Si", 0.25, 0.0, 0.1674], ["Si", 0.0, 0.75, 0.1674], ["Si", 0.25, 0.5, 0.1674], ["Si", 0.5, 0.25, 0.1674], ["Si", 0.75, 0.0, 0.1674], ["Si", 0.5, 0.75, 0.1674], ["Si", 0.75, 0.5, 0.1674], ["Si", 0.125, 0.125, 0.1256], ["Si", 0.375, 0.375, 0.1256], ["Si", 0.125, 0.625, 0.1256], ["Si", 0.375, 0.875, 0.1256], ["Si", 0.625, 0.125, 0.1256], ["Si", 0.875, 0.375, 0.1256], ["Si", 0.625, 0.625, 0.1256], ["Si", 0.875, 0.875, 0.1256], ["Si", 0.9988, 0.9981, 0.0826], ["Si", 0.2478, 0.2565, 0.0836], ["Si", 0.0047, 0.4972, 0.0831], ["Si", 0.252, 0.7467, 0.0849], ["Si", 0.5034, 0.0003, 0.0838], ["Si", 0.7519, 0.2455, 0.0809], ["Si", 0.5111, 0.4874, 0.085], ["Si", 0.7502, 0.7521, 0.0848], ["Si", 0.1301, 0.3828, 0.0373], ["Si", 0.3816, 0.1333, 0.0456], ["Si", 0.1272, 0.8668, 0.0429], ["Si", 0.3858, 0.6192, 0.0488], ["Si", 0.6265, 0.3644, 0.0373], ["Si", 0.8761, 0.1219, 0.0373], ["Si", 0.6296, 0.878, 0.0416], ["Si", 0.8782, 0.626, 0.0452], ["Si", 0.033, 0.2232, 0.9986], ["Si", 0.2427, 0.0167, 0.0091], ["Si", 0.9831, 0.7605, 0.0008], ["Si", 0.2898, 0.4952, 0.0002], ["Si", 0.4714, 0.2628, 0.994], ["Si", 0.7728, 0.9679, 0.9954], ["Si", 0.5249, 0.7228, 0.0069], ["Si", 0.738, 0.5221, 0.0041], ["Si", 0.0049, 0.6727, 0.909], ["O", 0.4931, 0.475, 0.838], ["O", 0.2542, 0.6498, 0.8262], ["O", 0.0627, 0.9168, 0.4708], ["O", 0.8635, 0.5156, 0.6606], ["Si", 0.1414, 0.5815, 0.4778], ["O", 0.6322, 0.6253, 0.9947], ["O", 0.066, 0.5435, 0.8175], ["Ga", 0.1546, 0.6424, 0.6432], ["O", 0.9889, 0.7998, 0.8816], ["Ga", 0.3882, 0.684, 0.6198], ["O", 0.1738, 0.6072, 0.7461], ["Si", 0.3889, 0.3659, 0.8366], ["O", 0.0621, 0.7797, 0.6606], ["O", 0.1098, 0.5119, 0.6745], ["O", 0.1189, 0.5851, 0.8955], ["O", 0.251, 0.0013, 0.6917], ["O", 0.056, 0.0031, 0.8274], ["O", 0.4542, 0.9827, 0.562], ["O", 0.8702, 0.3731, 0.4324], ["Ga", 0.7409, 0.5341, 0.5464], ["Si", 0.1774, 0.5404, 0.8525], ["Ga", 0.6328, 0.7242, 0.7968], ["Si", 0.7609, 0.41, 0.9213], ["O", 0.2451, 0.9307, 0.6053], ["O", 0.2051, 0.7083, 0.4636], ["O", 0.7184, 0.9825, 0.9493], ["O", 0.3684, 0.868, 0.4348], ["O", 0.7688, 0.8123, 0.4574], ["O", 0.7299, 0.4868, 0.7295], ["O", 0.6402, 0.4823, 0.9038], ["O", 0.1487, 0.0002, 0.914], ["O", 0.6096, 0.154, 0.6683], ["O", 0.2163, 0.9406, 0.7692], ["O", 0.8274, 0.4131, 0.5819], ["Si", 0.7994, 0.2672, 0.5714], ["O", 0.3127, 0.9632, 0.9698], ["O", 0.4391, 0.6169, 0.8995], ["Si", 0.7396, 0.0009, 0.8993], ["O", 0.8705, 0.6169, 0.8966], ["Si", 0.9001, 0.0945, 0.5151], ["O", 0.0911, 0.3784, 0.5966], ["O", 0.4639, 0.5564, 0.6467], ["O", 0.796, 0.0197, 0.67], ["O", 0.0624, 0.7769, 0.7927], ["O", 0.8583, 0.6454, 0.5374], ["Ga", 0.8835, 0.2254, 0.9156], ["O", 0.2807, 0.5876, 0.9608], ["O", 0.4787, 0.3393, 0.6111], ["O", 0.6887, 0.4487, 0.5028], ["O", 0.6415, 0.4112, 0.6574], ["Si", 0.5629, 0.8698, 0.7342], ["O", 0.2921, 0.7362, 0.6636], ["O", 0.4294, 0.2499, 0.8617], ["O", 0.4844, 0.2944, 0.5094], ["O", 0.0994, 0.5752, 0.5283], ["O", 0.7451, 0.8772, 0.8721], ["Si", 0.0775, 0.927, 0.7865], ["O", 0.6322, 0.666, 0.8495], ["O", 0.503, 0.7769, 0.6016], ["O", 0.3709, 0.3516, 0.7871], ["O", 0.773, 0.0258, 0.5195], ["Ga", 0.193, 0.4703, 0.5665], ["O", 0.6429, 0.0952, 0.8819], ["O", 0.8968, 0.2291, 0.5372], ["O", 0.3112, 0.2642, 0.461], ["O", 0.3779, 0.3801, 0.9878], ["O", 0.9372, 0.1126, 0.4671], ["Si", 0.0952, 0.9237, 0.5198], ["Ga", 0.8118, 0.7303, 0.8619], ["Ga", 0.4159, 0.5773, 0.7167], ["O", 0.0019, 0.6251, 0.6017], ["O", 0.647, 0.9578, 0.6086], ["Ga", 0.4136, 0.2681, 0.5618], ["O", 0.011, 0.0287, 0.5402], ["O", 0.6195, 0.6291, 0.4331], ["O", 0.1483, 0.1138, 0.4329], ["Ga", 0.5065, 0.2771, 0.6659], ["Si", 0.5599, 0.8849, 0.5746], ["O", 0.3197, 0.3995, 0.5378], ["Si", 0.3562, 0.3866, 0.4853], ["Si", 0.3205, 0.2977, 0.7444], ["O", 0.8021, 0.1941, 0.6141], ["O", 0.4889, 0.1913, 0.9525], ["O", 0.8666, 0.7168, 0.7202], ["O", 0.0537, 0.7984, 0.5435], ["O", 0.8118, 0.2791, 0.6877], ["O", 0.5301, 0.7304, 0.7532], ["O", 0.0062, 0.2538, 0.9519], ["O", 0.4462, 0.9568, 0.7415], ["Si", 0.3085, 0.0065, 0.5685], ["Ga", 0.4886, 0.1389, 0.8982], ["O", 0.6644, 0.2562, 0.5505], ["O", 0.2374, 0.958, 0.5271], ["Si", 0.1117, 0.485, 0.7237], ["Ga", 0.9606, 0.4588, 0.616], ["Si", 0.7683, 0.4236, 0.6866], ["O", 0.3046, 0.1548, 0.5756], ["O", 0.6811, 0.8921, 0.7669], ["Ga", 0.2059, 0.886, 0.6565], ["O", 0.2346, 0.4722, 0.4727], ["O", 0.2755, 0.7931, 0.9146], ["Ga", 0.9064, 0.711, 0.6644], ["Ga", 0.8548, 0.5764, 0.7533], ["O", 0.8076, 0.49, 0.9619], ["O", 0.883, 0.867, 0.9901], ["O", 0.3086, 0.1526, 0.7503], ["Si", 0.6353, 0.3116, 0.504], ["O", 0.014, 0.5556, 0.4551], ["O", 0.7369, 0.2743, 0.9419], ["O", 0.2527, 0.6019, 0.5973], ["O", 0.965, 0.9565, 0.7547], ["Si", 0.3605, 0.6875, 0.9341], ["O", 0.0257, 0.6984, 0.9578], ["O", 0.4612, 0.4681, 0.4615], ["O", 0.1381, 0.1177, 0.999], ["O", 0.7859, 0.7875, 0.6389], ["O", 0.6111, 0.8718, 0.6876], ["O", 0.4125, 0.329, 0.7062], ["Si", 0.9946, 0.6681, 0.5525], ["Si", 0.1417, 0.6528, 0.7925], ["O", 0.2602, 0.4202, 0.8567], ["Si", 0.2839, 0.9442, 0.9205], ["O", 0.6893, 0.239, 0.4645], ["Ga", 0.6804, 0.915, 0.4916], ["Si", 0.7084, 0.9081, 0.6503], ["O", 0.9754, 0.4696, 0.7421], ["Si", 0.5507, 0.5573, 0.8739], ["O", 0.624, 0.8272, 0.5351], ["O", 0.6113, 0.5383, 0.5818], ["Si", 0.5551, 0.4729, 0.6202], ["Si", 0.7569, 0.162, 0.6603], ["Ga", 0.0262, 0.9662, 0.88], ["O", 0.8653, 0.3716, 0.8876], ["O", 0.5593, 0.9957, 0.4622], ["O", 0.4577, 0.7569, 0.9642], ["O", 0.8083, 0.6998, 0.797], ["O", 0.1904, 0.3632, 0.7339], ["O", 0.3936, 0.001, 0.8948], ["Ga", 0.8443, 0.8477, 0.7557], ["O", 0.8843, 0.0612, 0.8971], ["Si", 0.3053, 0.0108, 0.7372]]}, "structure_after_r2scan": {"lattice_angstrom": [[10.88, 0.0, 0.0], [0.0, 10.88, 0.0], [0.0, 0.0, 32.493]], "sites_fractional": [["Si", 0.0229, 0.0353, 0.4362], ["Si", 0.2406, 0.226, 0.4187], ["Si", 0.9685, 0.4808, 0.4159], ["Si", 0.2608, 0.7777, 0.4208], ["Si", 0.4831, 0.9667, 0.4198], ["Si", 0.7634, 0.2768, 0.4212], ["Si", 0.5199, 0.5313, 0.4186], ["Si", 0.7239, 0.7376, 0.4164], ["Si", 0.1231, 0.3711, 0.3795], ["Si", 0.3827, 0.1202, 0.3784], ["Si", 0.1177, 0.882, 0.3781], ["Si", 0.3668, 0.6291, 0.3778], ["Si", 0.6226, 0.3804, 0.3768], ["Si", 0.8711, 0.1199, 0.3807], ["Si", 0.6163, 0.8696, 0.3732], ["Si", 0.8681, 0.6276, 0.3762], ["Si", 0.9973, 0.2454, 0.3371], ["Si", 0.2501, 0.0005, 0.3363], ["Si", 0.9994, 0.7512, 0.3361], ["Si", 0.2463, 0.4974, 0.3366], ["Si", 0.5007, 0.2493, 0.3359], ["Si", 0.7488, 0.9988, 0.3361], ["Si", 0.4932, 0.7453, 0.3336], ["Si", 0.7487, 0.5004, 0.3343], ["Si", 0.125, 0.125, 0.293], ["Si", 0.375, 0.375, 0.293], ["Si", 0.125, 0.625, 0.293], ["Si", 0.375, 0.875, 0.293], ["Si", 0.625, 0.125, 0.293], ["Si", 0.875, 0.375, 0.293], ["Si", 0.625, 0.625, 0.293], ["Si", 0.875, 0.875, 0.293], ["Si", 0.0, 0.0, 0.2511], ["Si", 0.25, 0.25, 0.2511], ["Si", 0.0, 0.5, 0.2511], ["Si", 0.25, 0.75, 0.2511], ["Si", 0.5, 0.0, 0.2511], ["Si", 0.75, 0.25, 0.2511], ["Si", 0.5, 0.5, 0.2511], ["Si", 0.75, 0.75, 0.2511], ["Si", 0.125, 0.375, 0.2093], ["Si", 0.375, 0.125, 0.2093], ["Si", 0.125, 0.875, 0.2093], ["Si", 0.375, 0.625, 0.2093], ["Si", 0.625, 0.375, 0.2093], ["Si", 0.875, 0.125, 0.2093], ["Si", 0.625, 0.875, 0.2093], ["Si", 0.875, 0.625, 0.2093], ["Si", 0.0, 0.25, 0.1674], ["Si", 0.25, 0.0, 0.1674], ["Si", 0.0, 0.75, 0.1674], ["Si", 0.25, 0.5, 0.1674], ["Si", 0.5, 0.25, 0.1674], ["Si", 0.75, 0.0, 0.1674], ["Si", 0.5, 0.75, 0.1674], ["Si", 0.75, 0.5, 0.1674], ["Si", 0.125, 0.125, 0.1256], ["Si", 0.375, 0.375, 0.1256], ["Si", 0.125, 0.625, 0.1256], ["Si", 0.375, 0.875, 0.1256], ["Si", 0.625, 0.125, 0.1256], ["Si", 0.875, 0.375, 0.1256], ["Si", 0.625, 0.625, 0.1256], ["Si", 0.875, 0.875, 0.1256], ["Si", 0.9988, 0.9993, 0.0829], ["Si", 0.248, 0.2574, 0.0831], ["Si", 0.0041, 0.4984, 0.0826], ["Si", 0.2512, 0.7479, 0.0847], ["Si", 0.5023, 0.0017, 0.0835], ["Si", 0.7509, 0.2472, 0.0811], ["Si", 0.5081, 0.49, 0.0847], ["Si", 0.7496, 0.753, 0.0846], ["Si", 0.1317, 0.3867, 0.0363], ["Si", 0.3803, 0.1335, 0.0443], ["Si", 0.1274, 0.8704, 0.0427], ["Si", 0.3859, 0.624, 0.0475], ["Si", 0.6244, 0.3669, 0.0374], ["Si", 0.8788, 0.1259, 0.0376], ["Si", 0.6305, 0.8812, 0.0408], ["Si", 0.8771, 0.6276, 0.0444], ["Si", 0.035, 0.2269, 0.9984], ["Si", 0.2405, 0.019, 0.0076], ["Si", 0.9818, 0.7669, 0.0018], ["Si", 0.2927, 0.4997, 0.9987], ["Si", 0.4706, 0.266, 0.9944], ["Si", 0.7767, 0.9742, 0.9966], ["Si", 0.5277, 0.7258, 0.0062], ["Si", 0.7349, 0.5237, 0.0041], ["Si", 0.0049, 0.6797, 0.9112], ["O", 0.4957, 0.4862, 0.8344], ["O", 0.2519, 0.6572, 0.8256], ["O", 0.0508, 0.923, 0.4701], ["O", 0.8672, 0.4651, 0.6615], ["Si", 0.1404, 0.5914, 0.4789], ["O", 0.6314, 0.6266, 0.9913], ["O", 0.0733, 0.535, 0.8164], ["Ga", 0.1751, 0.6545, 0.6515], ["O", 0.9747, 0.8052, 0.8835], ["Ga", 0.4002, 0.692, 0.6228], ["O", 0.1872, 0.5966, 0.7458], ["Si", 0.3909, 0.376, 0.836], ["O", 0.0821, 0.801, 0.6548], ["O", 0.1114, 0.5201, 0.6745], ["O", 0.1147, 0.5941, 0.8942], ["O", 0.2624, 0.0233, 0.6883], ["O", 0.0526, 0.9889, 0.8227], ["O", 0.4557, 0.9772, 0.5497], ["O", 0.8693, 0.3786, 0.4321], ["Ga", 0.7396, 0.537, 0.5465], ["Si", 0.1788, 0.547, 0.8528], ["Ga", 0.6473, 0.7239, 0.7938], ["Si", 0.7633, 0.4124, 0.9198], ["O", 0.2669, 0.9317, 0.6017], ["O", 0.2004, 0.719, 0.4634], ["O", 0.7221, 0.0033, 0.9508], ["O", 0.3688, 0.8739, 0.4335], ["O", 0.7769, 0.8208, 0.4532], ["O", 0.7233, 0.4739, 0.7249], ["O", 0.6449, 0.4862, 0.9004], ["O", 0.1475, 0.0016, 0.9091], ["O", 0.586, 0.1398, 0.655], ["O", 0.2101, 0.9305, 0.7617], ["O", 0.8289, 0.4173, 0.5807], ["Si", 0.796, 0.2729, 0.571], ["O", 0.3077, 0.9666, 0.9674], ["O", 0.4495, 0.6304, 0.8968], ["Si", 0.7362, 0.0188, 0.901], ["O", 0.868, 0.6205, 0.903], ["Si", 0.8991, 0.1052, 0.5135], ["O", 0.0942, 0.3893, 0.5941], ["O", 0.48, 0.5687, 0.65], ["O", 0.7739, 0.0049, 0.6644], ["O", 0.0589, 0.7656, 0.7865], ["O", 0.8577, 0.6462, 0.5354], ["Ga", 0.8906, 0.2329, 0.914], ["O", 0.2888, 0.5885, 0.9574], ["O", 0.4578, 0.3517, 0.6113], ["O", 0.6866, 0.4551, 0.5022], ["O", 0.6331, 0.3929, 0.655], ["Si", 0.5586, 0.8616, 0.7308], ["O", 0.3106, 0.755, 0.6662], ["O", 0.4356, 0.2594, 0.8595], ["O", 0.4816, 0.302, 0.5082], ["O", 0.1023, 0.5899, 0.5302], ["O", 0.7265, 0.8881, 0.8768], ["Si", 0.0728, 0.9158, 0.7812], ["O", 0.6471, 0.6702, 0.8474], ["O", 0.4805, 0.7546, 0.5825], ["O", 0.3613, 0.3594, 0.7867], ["O", 0.7728, 0.0345, 0.5162], ["Ga", 0.1999, 0.4869, 0.5685], ["O", 0.6397, 0.1067, 0.8805], ["O", 0.8924, 0.2378, 0.5361], ["O", 0.3043, 0.2733, 0.4612], ["O", 0.3784, 0.3834, 0.9861], ["O", 0.9408, 0.128, 0.4662], ["Si", 0.0867, 0.9304, 0.5188], ["Ga", 0.7929, 0.7433, 0.8786], ["Ga", 0.4478, 0.5589, 0.7279], ["O", 0.9863, 0.635, 0.6036], ["O", 0.6179, 0.9375, 0.6053], ["Ga", 0.4117, 0.2778, 0.5606], ["O", 0.0087, 0.0396, 0.5392], ["O", 0.6214, 0.6344, 0.4318], ["O", 0.1484, 0.1146, 0.4307], ["Ga", 0.4913, 0.2684, 0.6626], ["Si", 0.5509, 0.8724, 0.5654], ["O", 0.3194, 0.4101, 0.5376], ["Si", 0.3551, 0.3954, 0.4849], ["Si", 0.3179, 0.2922, 0.7452], ["O", 0.7981, 0.1932, 0.6128], ["O", 0.489, 0.1974, 0.952], ["O", 0.8798, 0.714, 0.7053], ["O", 0.0427, 0.8091, 0.5446], ["O", 0.7796, 0.2463, 0.6903], ["O", 0.5273, 0.7276, 0.7539], ["O", 0.0073, 0.2616, 0.9516], ["O", 0.4448, 0.9526, 0.7378], ["Si", 0.3156, 0.0074, 0.5625], ["Ga", 0.4862, 0.1479, 0.8981], ["O", 0.6602, 0.263, 0.5502], ["O", 0.2302, 0.9609, 0.5242], ["Si", 0.1148, 0.4808, 0.7231], ["Ga", 0.9632, 0.4585, 0.6166], ["Si", 0.759, 0.3941, 0.685], ["O", 0.3128, 0.1542, 0.5716], ["O", 0.6843, 0.8883, 0.7586], ["Ga", 0.2255, 0.9039, 0.6534], ["O", 0.2375, 0.4863, 0.4731], ["O", 0.2809, 0.7974, 0.9119], ["Ga", 0.9247, 0.7443, 0.6508], ["Ga", 0.8523, 0.573, 0.739], ["O", 0.8032, 0.4853, 0.9622], ["O", 0.8815, 0.8695, 0.9865], ["O", 0.307, 0.1482, 0.7547], ["Si", 0.6329, 0.3186, 0.5035], ["O", 0.0141, 0.5585, 0.4565], ["O", 0.7376, 0.2736, 0.9371], ["O", 0.2563, 0.6083, 0.6032], ["O", 0.9628, 0.9461, 0.7486], ["Si", 0.3668, 0.694, 0.9327], ["O", 0.0342, 0.7065, 0.959], ["O", 0.4619, 0.4723, 0.4602], ["O", 0.1369, 0.1186, 0.9952], ["O", 0.7805, 0.7843, 0.6301], ["O", 0.5968, 0.847, 0.6827], ["O", 0.4164, 0.3131, 0.7078], ["Si", 0.989, 0.6759, 0.5534], ["Si", 0.1431, 0.6457, 0.7909], ["O", 0.2675, 0.4315, 0.8586], ["Si", 0.2831, 0.9488, 0.9182], ["O", 0.6876, 0.2456, 0.464], ["Ga", 0.6866, 0.921, 0.4874], ["Si", 0.6899, 0.8919, 0.6452], ["O", 0.9793, 0.4701, 0.7413], ["Si", 0.5563, 0.5636, 0.8715], ["O", 0.6355, 0.8238, 0.5292], ["O", 0.6108, 0.5322, 0.5821], ["Si", 0.552, 0.4738, 0.6212], ["Si", 0.735, 0.1469, 0.6556], ["Ga", 0.022, 0.9692, 0.8767], ["O", 0.8718, 0.3808, 0.8867], ["O", 0.5636, 0.0017, 0.4592], ["O", 0.4607, 0.7641, 0.9634], ["O", 0.8065, 0.6895, 0.7794], ["O", 0.1902, 0.3543, 0.7296], ["O", 0.3903, 0.0115, 0.8925], ["Ga", 0.8461, 0.8331, 0.7459], ["O", 0.8831, 0.069, 0.8933], ["Si", 0.3056, 0.0121, 0.7356]]}, "definitions": "The barrier for holes is the channel's valence edge less the insulator's, and that for electrons is the insulator's conduction edge less the channel's. By our own rule, the glass's valence edge passes over one filled level for every 20 anions, which in oxides usually puts it 0.2 to 0.7 eV under the highest, and with nitrogen can put it further. Its conduction edge passes over up to as many empty levels that are spread over fewer than ten atoms.", "run_times": ["r²SCAN and HSE06 on the channel's crystal in our DFT code (8 atoms): 26 s on 16 vCPUs (Intel Xeon).", "melt, quench and vibrations of the glass with PET-MAD, 6 runs (112 atoms): 2,393 to 4,398 s each on 4 vCPUs (AMD EPYC).", "r²SCAN relaxation of the glass in our DFT code, 6 runs (112 atoms): 117 to 2,294 s each on 16 vCPUs (AMD EPYC, Intel Xeon).", "levels of the glass in our DFT code, once with HSE06 and twice with dielectric-dependent PBE0, 6 runs (112 atoms): 257 to 358 s each on 16 vCPUs (AMD EPYC).", "melt and quench of the insulator on the channel with PET-MAD, 10 runs (230 atoms): 650 to 1,259 s each on 16 vCPUs (AMD EPYC, Intel Xeon).", "r²SCAN relaxation of the stack in our DFT code, 10 runs (230 atoms): 175 to 527 s each on 16 vCPUs (AMD EPYC, Intel Xeon)."]}